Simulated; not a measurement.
{"formula": "YRhGa", "space_group": "Pnma", "property": "plasma frequency and Fermi velocity", "method": {"name": "r²SCAN", "program": "The DFT code and BoltzTraP2 26.3.1", "known_error": "In our tests on 28 metals, its plasma frequencies missed the measured ones by 13% in the median and were mostly too high, most of all in the magnets Fe and FeSn, at 1.7 and 2.6 times the measured."}, "notes": ["BoltzTraP2 interpolated the bands from 1078 irreducible k-points. The sums over the Fermi surface are at 300 K, without spin–orbit coupling. The plasma frequency is Drude's, unscreened. All electrons are taken to have one mean free path λ, which isn't calculated. Correlations that make electrons heavier are left out."], "caution": "The crystal's structure or ground state is in some doubt; see the notes after the results.", "values": {"plasma_frequency_eV": 3.65, "rms_fermi_velocity_1e5_m_per_s": 4.06, "resistivity_times_mean_free_path_1e-16_ohm_m2": 16.1, "lowest_plasma_frequency_eV": 1.91, "highest_plasma_frequency_eV": 4.85, "resistivity_times_mean_free_path_along_best_axis_1e-16_ohm_m2": 9.6, "resistivity_times_mean_free_path_along_worst_axis_1e-16_ohm_m2": 50.8}, "structure": {"cell": {"a": 6.801, "b": 4.309, "c": 7.709}, "sites": [["Y", "4c", 0.0264, 0.25, 0.1886], ["Rh", "4c", 0.2721, 0.25, 0.8902], ["Ga", "4c", 0.1553, 0.25, 0.5689]], "relaxed_in": "r²SCAN", "starting_structure": "a calculated one from the Materials Project"}, "ground_state": {"method": "r²SCAN", "program": "dft", "energy_above_hull_meV_per_atom": 0, "magnetic_order": "none"}, "notes_on_the_results": {"notes": ["The plasma frequency is 4.85 eV along b, 3.58 along a and 1.91 along c, with a root mean square of 3.65.", "The resistivity times λ is 9.60 × 10⁻¹⁶ Ω m² along b, 16.1 along a and 50.8 along c, with a harmonic mean of 16.1.", "The remaining notes are on the crystal's structure and ground state.", "Learned potentials relaxed some other structures of this formula and put them higher, and DFT didn't calculate them, so one may still be lower."]}, "run_times": {"this_property": ["r²SCAN single point with band energies, 7 runs (12 atoms, 210 k-points): from 7 s (bands at 69 k-points) to 35 s (bands at 1,078 k-points) on 16 vCPUs, summing to 2.2 min.", "BoltzTraP2, band interpolation and Boltzmann transport, 4 runs (12 atoms, 8 bands): from 3 s (69 irreducible k-points) to 8 s (1,078 irreducible k-points) on 4 vCPUs (Intel Xeon), summing to 19 s.", "Together these used 37 vCPU-minutes."]}}